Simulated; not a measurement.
{"formula": "ScAuGe", "space_group": "P6_3mc", "property": "optical response and colour of a metal", "method": {"name": "r²SCAN", "program": "dft", "known_error": "In our tests on 21 metals, its reflectance near 633 nm missed the measured one by 4 percentage points in the median, but by 19 to 28 in copper, TiN and AuAl₂, and in an earlier test by 38 in VN."}, "notes": ["The spectrum is that of independent particles, without local fields or spin–orbit coupling. The free electrons' damping isn't calculated, but taken as 0.1 eV. The transitions between bands are smeared by 0.1 eV, and their lifetimes, which would smooth peaks and dips, are left out.", "A reflectance is a flat surface's at normal incidence, and the colour is that of its mirror reflection in daylight. They and ε are means over polarisations. The film is free-standing and has that mean ε, and the sunlight is AM1.5G. The sphere is far smaller than the wavelength, and a value for a range is a mean over photon energy.", "r²SCAN puts the filled d bands of Au too high, so any transitions from them begin too low, in a true metal by some tenths of an eV."], "caution": "Some of these results are doubtful; see the notes after them.", "structure": {"cell": {"a": 4.324, "c": 6.913}, "sites": [["Sc", "2a", 0, 0, 0], ["Au", "2b", "1/3", "2/3", 0.195], ["Ge", "2b", "1/3", "2/3", 0.7979]], "relaxed_in": "r²SCAN", "starting_structure": "a measured one from the Crystallography Open Database"}, "values": {"unscreened_plasma_energy_of_free_electrons_eV": null, "polarisation_of_plasmon_and_onset": "none, as they are those of the mean ε", "lowest_plasmon_eV": null, "interband_onset_eV": null, "reflectance_percent": {"450 nm": 56, "550 nm": 53, "633 nm": 51, "650 nm": 51}, "permittivity_at_633_nm": {"ε1": 16, "ε2": 24}, "interband_ε2": {"0.5 eV": 13, "0.75 eV": 19, "1 eV": 17, "1.25 eV": 18, "1.5 eV": 21, "2 eV": 24, "3 eV": 18, "5 eV": 10}, "colour_CIELAB": {"L*": 78, "a*": -1, "b*": -3, "C*": 3}, "sunlight_absorbed_by_an_opaque_piece_percent": 49, "daylight_through_a_10_nm_film_percent": 16, "width_of_hyperbolic_range_eV": 0.0, "absorption_of_a_small_sphere_in_water_um2_per_um3": {"400 to 700 nm": 9.6, "700 to 1350 nm": 2.9}, "mean_interband_ε2_from_800_to_2500_nm": 18}, "ground_state": {"method": "r²SCAN", "program": "dft", "energy_above_hull_meV_per_atom": 0, "magnetic_order": "none"}, "notes_on_the_results": {"notes": ["In this method it is a semimetal, whose few free carriers depend on how the Fermi level is smeared. Their plasma energy comes out about 1.2 eV (1.4 across c and 0.9 along c), which is too rough to count as a value, and the plasmon gets none either.", "Up to 8 eV, the mean ε₂ of the transitions between bands has local peaks of 28 at 2.3 eV and 7.0 at 6.9 eV. It is already over 1 at 0.3 eV, the lowest energy that is looked at, so no onset is given.", "At 633 nm, depending on the polarisation, it reflects 49% across c and 55% along c, a contrast of 6 points.", "Between 0.5 and 5 eV, a small sphere of it in water absorbs with its most prominent peak at 4.20 eV, where its cross-section for each volume is 46 μm² per μm³ and ε is −1.6 + 6.0i for the polarisation that absorbs most. By 5 eV that cross-section has risen further, to 55. The sphere's plasmon needs ε₁ near −3.5 and a small ε₂.", "From 2.32 eV to 3.81 eV, ε₁ is negative for one polarisation and positive for another, and that is the widest of several such stretches. But to count as hyperbolic it has to be larger in size than ε₂ in both, and no such range is 0.05 eV wide. Within that stretch it comes nearest at 2.56 eV, where ε is 11 + 22i across c and −11 + 23i along c."]}, "run_times": {"this_property": ["r²SCAN single point with independent-particle optics (6 atoms, 700 k-points, 44 empty bands): 12 min on 4 vCPUs (Intel Xeon)."]}}